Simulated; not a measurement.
{"formula": "GdRhZn", "space_group": "Pnma", "property": "relaxed structure and formation energy", "method": {"name": "r²SCAN", "program": "dft", "known_error": "On alloys and other crystals with few anions or none in our tests, it missed measured formation enthalpies by 0.05 eV per atom and volumes by 1.5% on average. Its competing phases and elements may have used one too. Put on one zero, their energies agreed within 0.13 meV per atom in nine of ten, but about one magnetic run in fifty ended in another state."}, "notes": ["A learned potential took the relaxation's first steps, and DFT finished it. No distortion of lower symmetry was looked for, except any that an order of spins or orbitals brings, so the crystal may be unstable against one.", "The hull is built from a list of measured and predicted phases of these elements, in the same method. Most of those were relaxed by a learned potential and then loosely by DFT, which in a few left the potential's cell as it was.", "In our tests the cohesive energies of 22 transition metals missed by 0.4 eV per atom on average, and a compound carries its elements' errors in proportion.", "The states at the Fermi level are averaged over about 0.1 eV.", "The formation energy is relative to ferromagnetic hcp Gd, fcc Rh and hcp Zn.", "The relaxed crystal is itself among the listed phases, one from the Materials Project.", "r²SCAN can choose the wrong magnetic order in a metal."], "caution": "Some of these results are doubtful; see the notes after them.", "values": {"formation_energy_eV_per_atom": -0.71, "energy_above_hull_meV_per_atom": 0, "cohesive_energy_eV_per_atom": 4.36, "band_gap_eV": 0.0, "states_at_fermi_level_per_eV_per_atom": 0.47, "unenhanced_sommerfeld_coefficient_mJ_per_K2_per_mol_of_atoms": 1.1, "density_g_per_cm3": 9.51, "volume_Å3_per_atom": 18.94, "magnetic_order": "antiferromagnetic", "kind_of_order_is_decided_in_this_method": false, "net_moment_μB_per_formula_unit": 0.0, "dimensions_of_bonding": 3, "is_polar": false, "nearest_neighbours_Å": {"Rh–Zn": 2.62, "Gd–Rh": 2.92}, "neighbours": {"Gd": "5 Rh (3 at 2.92 and 2 at 2.93 Å), 6 Zn at 3.11 to 3.45 Å and 4 Gd (2 at 3.64 and 2 at 3.65 Å)", "Rh": "4 Zn (2 at 2.62, 1 at 2.68 and 1 at 2.69 Å) and 5 Gd (3 at 2.92 and 2 at 2.93 Å)", "Zn": "4 Rh (2 at 2.62, 1 at 2.68 and 1 at 2.69 Å), 2 Zn at 2.95 Å and 6 Gd at 3.11 to 3.45 Å [distorted cuboctahedron]"}, "lowest_mixture_of_other_formulas": [{"formula": "Gd2Rh2Zn3", "space_group": "C2/m", "share_of_atoms": 0.583, "formation_energy_eV_per_atom": -0.633, "structure_is_by_analogy": true}, {"formula": "Gd2Rh2Zn", "space_group": "Immm", "share_of_atoms": 0.417, "formation_energy_eV_per_atom": -0.756, "structure_is_from": "OQMD"}], "energy_above_that_mixture_meV_per_atom": -26}, "structure": {"cell": {"a": 6.966, "b": 4.034, "c": 8.089}, "sites": [["Gd", "4c", 0.038, 0.25, 0.1853], ["Rh", "4c", 0.2577, 0.25, 0.8783], ["Zn", "4c", 0.136, 0.25, 0.5633]], "relaxed_in": "r²SCAN", "before_relaxation": {"source": "a calculated one from the Materials Project", "space_group": "Pnma", "cell": {"a": 6.946, "b": 4.051, "c": 8.1}, "sites": [["Gd", "4c", 0.0374, 0.25, 0.1846], ["Rh", "4c", 0.2575, 0.25, 0.8777], ["Zn", "4c", 0.1364, 0.25, 0.5628]]}}, "notes_on_the_results": {"notes": ["Another structure of this formula, in space group Pnma too, lies 3 meV per atom above the crystal, which counts as a tie, and has nearly the same volume.", "The magnetic order is undecided, since the lowest states are too close to rank with confidence."]}, "run_times": {"relaxation_and_ground_state": ["r²SCAN single point (12 atoms, 54 k-points, spin-polarised): 17 s on 4 vCPUs (AMD EPYC).", "r²SCAN single point, 18 runs (spin-polarised): from 11 s (12 atoms, 192 k-points, light settings) to 77 s (24 atoms, 180 k-points) on 16 vCPUs (AMD EPYC), summing to 9.7 min.", "r²SCAN relaxation, 2 runs (spin-polarised, 5 steps): 35 s (12 atoms, 168 k-points) and 78 s (24 atoms, 180 k-points) on 16 vCPUs (AMD EPYC).", "r²SCAN single point with band energies (24 atoms, 180 k-points, bands at 160 k-points, spin-polarised): 3.3 min on 16 vCPUs (AMD EPYC).", "Together these used 4.0 vCPU-hours."]}}